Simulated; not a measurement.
{"property": "segregation of a dopant, solute or vacancy to a planar fault", "host": "Re", "host_structure": "hcp", "fault": "I2 stacking fault on (0 0 0 1)", "guest": "S on a site of Re", "series": ["Guests on sites of Re at the I2 stacking fault on (0 0 0 1) in hcp Re"], "definition": "A segregation energy is that of the cell with the guest at a site, less that with it at the reference, 12.3 Å from the fault's middle. A negative one means that the fault binds the guest.", "method": "r²SCAN, with plane waves and PAW, in a fixed periodic cell of 144 sites, in which the faults lie 27 Å apart and the guest 9.6 Å from its images. The learned potential PET-MAD, which knows no charge, relaxed 15 starts, with the guest or its neighbours pushed off each site. r²SCAN relaxed every atom, from each ideal site and from a form off it, keeping each start's symmetry. The plane waves faded out smoothly about a cutoff of 420 eV, with Gaussian smearing of 0.2 eV, and energies are taken to zero width. It was relaxed on 4×4×1 k-points, and its energy is on 7×7×2. The DFT code's search for lower electronic states ran on each final structure, on the coarser mesh, and included magnetic ones. PBEsol and RPBE repeated the main sites as single points on r²SCAN's structures, at 330 and 330 eV. The structures were scaled by 0.997 for PBEsol and 1.009 for RPBE, which brings the pure host to that functional's own volume. There is no spin–orbit coupling, and no vibration or temperature. Neighbours are listed out to 3.34 Å, or to 1.22 times the nearest one's distance if that is more. As the guest left the centre of a far site, it was also pushed that way at each site where it had stayed at the centre, and the opposite way to its move at every site, and relaxed again.", "known_errors": "No segregation energy has been checked directly. The changes that they imply in an intrinsic fault's energy missed their check against four measured alloys of Cu and Ag, with 5 to 10% of solute: all fell, as measured, but the median error was 75% (8 mJ/m²), and the three of Cu fell too far. Wider or longer cells, or denser k-meshes, moved the energies of ten substitutional solutes in nonmagnetic elemental metals by 0.005 eV (5%) on average, and at most by 0.02. Larger cells weren't tried in compounds. A search with three times the starts and no symmetry changed one of 13 cases drawn at random, none of them an interstitial, by over 0.01 eV. That was Ni in TiN, by 0.06, which can leave its site in several directions. A metal's expansion is an estimate, corrected by the finer mesh's stress and a guessed stiffness, and can differ by 0.05 Å from its relaxed structure's.", "doubts": ["Some of these results are doubtful; see the notes after them."], "segregation_energy_on_the_site_nearest_the_fault's_middle_eV": {"r2SCAN": 0.31, "PBEsol": 0.263, "RPBE": 0.218}, "agreement": "The methods agree on the sign. They span 0.092, or 35% of their mean size.", "lowest_site_near_the_fault": {"height_ang": -3.36, "segregation_energy_eV": {"r2SCAN": -0.057, "PBEsol": -0.076, "RPBE": -0.097}}, "sites": [{"height_ang": -1.11, "segregation_energy_eV": {"r2SCAN": 0.31, "PBEsol": 0.263, "RPBE": 0.218}, "r2SCAN": {"without_the_guest": {"stacking": "cubic", "neighbours_ang": "3 Re at 2.731, 9 Re at 2.759", "bader_charge_e": -0.03}, "neighbours_ang": "2 Re at 2.442, 2 Re at 2.497, 1 Re at 2.749, 2 Re at 2.903, 1 Re at 2.989, 2 Re at 3.207, 2 Re at 3.253", "move_off_the_site_ang": 0.54, "bader_charge_e": -0.78, "segregation_on_the_coarser_mesh_eV": 0.342}}, {"height_ang": -3.36, "segregation_energy_eV": {"r2SCAN": -0.057, "PBEsol": -0.076, "RPBE": -0.097}, "r2SCAN": {"without_the_guest": {"stacking": "hexagonal", "neighbours_ang": "3 Re at 2.728, 9 Re at 2.759", "bader_charge_e": 0.03}, "neighbours_ang": "2 Re at 2.452, 2 Re at 2.503, 1 Re at 2.721, 2 Re at 2.849, 2 Re at 3.061, 2 Re at 3.135, 1 Re at 3.318", "move_off_the_site_ang": 0.49, "bader_charge_e": -0.78, "segregation_on_the_coarser_mesh_eV": -0.012}}, {"height_ang": -5.58, "segregation_energy_eV": {"r2SCAN": 0.15}, "r2SCAN": {"without_the_guest": {"stacking": "hexagonal", "neighbours_ang": "3 Re at 2.728, 3 Re at 2.749, 6 Re at 2.759", "bader_charge_e": 0.0}, "neighbours_ang": "2 Re at 2.406, 2 Re at 2.590, 2 Re at 2.701, 1 Re at 2.853, 1 Re at 2.860, 1 Re at 3.043, 1 Re at 3.145, 2 Re at 3.242", "move_off_the_site_ang": 0.51, "bader_charge_e": -0.79, "segregation_on_the_coarser_mesh_eV": 0.19}}, {"height_ang": -10.04, "segregation_energy_eV": {"r2SCAN": 0.052}, "r2SCAN": {"without_the_guest": {"stacking": "hexagonal", "neighbours_ang": "3 Re at 2.735, 3 Re at 2.747, 6 Re at 2.759", "bader_charge_e": 0.0}, "neighbours_ang": "2 Re at 2.415, 2 Re at 2.598, 2 Re at 2.703, 2 Re at 2.850, 1 Re at 3.044, 1 Re at 3.124, 2 Re at 3.228", "move_off_the_site_ang": 0.49, "bader_charge_e": -0.79, "segregation_on_the_coarser_mesh_eV": 0.078}}, {"height_ang": -12.28, "role": "the reference", "stands_at_eV": 0.0, "r2SCAN": {"without_the_guest": {"stacking": "hexagonal", "neighbours_ang": "3 Re at 2.735, 3 Re at 2.747, 6 Re at 2.759", "bader_charge_e": 0.0}, "neighbours_ang": "2 Re at 2.419, 2 Re at 2.592, 2 Re at 2.714, 2 Re at 2.848, 1 Re at 3.033, 1 Re at 3.131, 2 Re at 3.221", "move_off_the_site_ang": 0.49, "bader_charge_e": -0.79}}], "change_in_the_fault's_energy_for_each_percent_of_those_sites_mJ_per_m2": {"about": "It's an estimate for dilute guests spread at random, with no segregation. One part sums the energies on the 6 atomic planes of Re nearest the fault, and is uncertain by about 7.6, from the reference alone. The other is from the clean fault's energies in the DFT code under biaxial strains of ±2%, as each per cent changes the lattice by +0.012%, taken as alike along all axes.", "r2SCAN": 19.6, "its_parts": {"from_the_sites": 19.6, "from_the_lattice": 0.0}}, "relaxation_volume_at_the_reference_from_the_cell's_pressure_r2SCAN_ang3": 0.5, "clean_fault_r2SCAN": {"energy_mJ_per_m2": 201, "expansion_along_the_normal_ang": 0.01, "volume_for_each_site_ang3": 14.71}, "perfect_crystal_r2SCAN": {"space_group": "P6_3/mmc (194)", "unstrained_cell_to_which_the_indices_refer": {"a_ang": 2.759, "b_ang": 2.759, "c_ang": 4.461, "alpha": 90.0, "beta": 90.0, "gamma": 120.0}, "bulk_modulus_at_fixed_shape_and_sites_GPa": 387}, "structures_r2SCAN": {"about": "The atoms are those nearest the guest, in Å from it, with z along the fault's normal.", "cell_ang": [[8.276, -4.778, 0.0], [0.0, 9.557, 0.0], [-1.379, -0.796, 26.776]], "at_a_height_of_-1.11_ang": ["S 0.000 0.000 0.000", "Re -0.333 1.440 -1.944", "Re 1.080 -1.008 -1.944", "Re 1.054 2.234 0.364", "Re 2.462 -0.204 0.364", "Re -1.726 -0.996 -1.893", "Re 1.039 -2.683 0.383", "Re -1.804 2.242 0.383", "Re 1.071 0.619 2.721", "Re -1.764 -2.653 0.367", "Re -3.179 -0.201 0.367", "Re -0.351 -1.834 2.664", "Re -1.764 0.613 2.664", "Re 2.421 1.398 -1.892", "Re -0.339 -3.354 -1.845", "Re -3.074 1.383 -1.845", "Re 2.359 -1.769 2.575", "Re -0.353 2.928 2.575", "Re -0.335 -0.194 -4.095", "Re 3.748 2.164 0.386", "Re -3.054 -1.763 2.557", "Re 3.813 -1.004 -1.877", "Re 1.037 3.804 -1.877", "Re -1.712 3.811 -1.885", "Re 2.445 -3.388 -1.885", "Re -0.339 4.559 0.386", "Re 3.779 -2.573 0.386", "Re 2.440 3.007 2.600", "Re 3.824 0.610 2.600", "Re 1.039 2.206 -4.085"], "at_the_reference": ["S 0.000 0.000 0.000", "Re -0.983 -2.209 -0.092", "Re -2.404 0.253 -0.092", "Re 0.404 -1.358 2.171", "Re -0.974 1.029 2.171", "Re 0.409 -1.341 -2.324", "Re -0.957 1.024 -2.324", "Re 1.809 -2.198 -0.092", "Re -0.999 2.665 -0.092", "Re 1.820 1.051 2.187", "Re 1.806 1.043 -2.335", "Re 1.856 2.631 -0.092", "Re 3.207 0.292 -0.092", "Re -2.353 -1.359 2.159", "Re -2.354 -1.359 -2.320", "Re 3.151 -1.346 2.103", "Re 0.410 3.402 2.103", "Re 3.158 -1.347 -2.274", "Re 0.412 3.408 -2.274", "Re -3.693 -2.132 -0.081", "Re -0.962 -3.754 2.145", "Re -3.732 1.045 2.145", "Re 0.412 0.238 4.406", "Re -0.961 -3.753 -2.306", "Re -3.731 1.044 -2.306", "Re 0.413 -4.543 -0.079", "Re -3.728 2.629 -0.079", "Re 0.415 0.239 -4.618", "Re 1.788 -3.760 2.169", "Re -2.362 3.429 2.169"]}, "notes_on_the_results": {"doubts": ["The two farthest sites differ by 0.052 eV, or 17% of the largest energy near the fault, so the reference is that uncertain.", "The guest lies 0.49 Å off its site at the reference, and not every direction was tried at each site. "]}, "run_times": ["r²SCAN relaxation of the perfect crystal, in the DFT code (2 atoms): 23 s on 8 vCPUs (AMD EPYC).", "r²SCAN relaxation of a fault, with single points of it and of the perfect crystal, in the DFT code (12 atoms): 305 s on 16 vCPUs (AMD EPYC).", "a search of a guest's sites and forms on the learned potential PET-MAD (144 atoms): 124 s on 16 vCPUs (AMD EPYC).", "r²SCAN runs of the wide cell without a guest, in the DFT code, 2 runs (144 atoms): 215 to 672 s each on 16 vCPUs (AMD EPYC, AMD EPYC 9755).", "r²SCAN relaxation and single point of a guest at one site, in the DFT code, 11 runs (144 atoms): 2,103 to 6,869 s each on 16 vCPUs (AMD EPYC, Intel Xeon, Intel Xeon 6975P-C).", "r²SCAN relaxation and single point of a guest at one site, in the DFT code, 3 runs (144 atoms): 1,844 to 2,099 s each on 32 vCPUs (AMD EPYC 9755).", "r²SCAN relaxation and single point of a guest at one site, in the DFT code (144 atoms): 72 s on one H100.", "PBEsol search for the perfect crystal's volume, in the DFT code (2 atoms): 11 s on 8 vCPUs (AMD EPYC).", "PBEsol single points on r²SCAN's structures, in the DFT code, 3 runs (144 atoms): 1,131 to 2,816 s each on 16 vCPUs (Intel Xeon, Intel Xeon 6975P-C).", "RPBE search for the perfect crystal's volume, in the DFT code (2 atoms): 14 s on 8 vCPUs (AMD EPYC).", "RPBE single points on r²SCAN's structures, in the DFT code, 3 runs (144 atoms): 742 to 2,859 s each on 16 vCPUs (AMD EPYC, Intel Xeon, Intel Xeon 6975P-C)."]}